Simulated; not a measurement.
{"formula": "BiCdO2Br", "space_group": "P2_1/m", "property": "relaxed structure and formation energy", "method": {"name": "r²SCAN+rVV10", "program": "dft", "known_error": "On layered crystals in our tests, it missed measured formation enthalpies by 0.08 eV per atom and volumes by 1.9% on average. Its competing phases and elements may have used any of our builds. Put on one zero, their energies agreed within 0.13 meV per atom in nine of ten, but about one magnetic run in fifty ended in another state."}, "notes": ["The values with spin–orbit coupling rest on a further run, with no atom moved. All the others leave it out. In our tests on four compounds of Pb, formation energies lay 0.12 eV per atom below measured enthalpies on average without the coupling, and 0.03 below with it.", "The hull is built from a list of measured and predicted phases of these elements, in the same method. Most of those were relaxed by a learned potential and then loosely by DFT, which in a few left the potential's cell as it was.", "Without spin–orbit coupling, which lowers free atoms of Tl, Pb, Bi and Po, the cohesive energy is too high.", "A label such as O1 counts that element's sites, in the structure's order.", "Without spin–orbit coupling, a wide gap in r²SCAN+rVV10 of an oxide of Bi is typically within about 10% of the measured edge of absorption.", "With spin–orbit coupling a gap in r²SCAN+rVV10 is usually too narrow, so it needn't be nearer the real one than the gap without."], "values": {"formation_energy_eV_per_atom": -1.313, "energy_above_hull_meV_per_atom": 0, "cohesive_energy_eV_per_atom": 3.52, "band_gap_eV": 3.05, "gap_is_direct": false, "least_direct_gap_eV": 3.26, "density_g_per_cm3": 7.3, "volume_Å3_per_atom": 19.72, "magnetic_order": "none", "formation_energy_with_spin_orbit_eV_per_atom": -1.229, "band_gap_with_spin_orbit_eV": 2.91, "least_direct_gap_with_spin_orbit_eV": 3.12, "dimensions_of_bonding": 3, "is_polar": false, "nearest_neighbours_Å": {"Bi–O": 2.12, "Cd–O": 2.26, "Cd–Br": 2.7}, "neighbours": {"Bi": "4 O (1 at 2.12, 1 at 2.21 and 2 at 2.26 Å) and 3 Br (2 at 3.36 and 1 at 3.45 Å)", "Cd": "4 O (2 at 2.26, 1 at 2.28 and 1 at 2.45 Å), 3 Br (1 at 2.70 and 2 at 3.34 Å) and 2 Cd at 3.35 Å [1 more Br at 3.82 Å]", "O1": "3 Bi (1 at 2.21 and 2 at 2.26 Å) and 1 Cd at 2.45 Å", "O2": "1 Bi at 2.12 Å and 3 Cd (2 at 2.26 and 1 at 2.28 Å)", "Br": "3 Cd (1 at 2.70 and 2 at 3.34 Å) and 3 Bi (2 at 3.36 and 1 at 3.45 Å)"}, "shortest_distances_of_other_pairs_Å": {"Bi–Cd": 3.53, "Bi–Bi": 3.62}, "lowest_mixture_of_other_formulas": [{"formula": "BiOBr", "space_group": "P4/nmm", "share_of_atoms": 0.6, "formation_energy_eV_per_atom": -1.293, "structure_is_from": "the Materials Project"}, {"formula": "CdO", "space_group": "Fm-3m", "share_of_atoms": 0.4, "formation_energy_eV_per_atom": -1.313, "structure_is_from": "the Materials Project"}], "energy_above_that_mixture_meV_per_atom": -12}, "measured": ["Measured on CdBiBrO2 (alloy, I4/mmm): band gap 2.76 eV (nanostructure, diffuse reflectance)."], "structure": {"cell": {"a": 6.345, "b": 4.146, "c": 7.653, "beta": 101.57}, "sites": [["Bi", "2e", 0.1817, 0.25, 0.4047], ["Cd", "2e", 0.153, 0.25, 0.9067], ["O", "2e", 0.9609, 0.25, 0.5948], ["O", "2e", 0.9876, 0.25, 0.1448], ["Br", "2e", 0.5383, 0.25, 0.8089]], "relaxed_in": "r²SCAN+rVV10", "before_relaxation": {"source": "a calculated one from the Open Quantum Materials Database", "space_group": "P2_1/m", "cell": {"a": 6.553, "b": 4.239, "c": 7.626, "beta": 96.64}, "sites": [["Bi", "2e", 0.1828, 0.25, 0.3986], ["Cd", "2e", 0.1377, 0.25, 0.8882], ["O", "2e", 0.9522, 0.25, 0.5934], ["O", "2e", 0.9985, 0.25, 0.1469], ["Br", "2e", 0.5121, 0.25, 0.7901]]}}, "notes_on_the_results": {"notes": ["DFT reaches this structure both by itself and after a learned potential has taken the relaxation's first steps. No distortion of lower symmetry was looked for, except any that an order of spins or orbitals brings, so the crystal may be unstable against one.", "Through its 4 O and 3 Br, Bi shares a face with 1 Cd, edges with 6 Bi and 3 Cd, and corners with 6 Cd. Through its 4 O and 3 Br, Cd shares a face with 1 Bi, edges with 3 Bi and 6 Cd, and corners with 6 Bi.", "The strongest bonds, judged by their lengths, form layers, but the longer bonds between those, of which the shortest is Cd–Br at 3.34 Å, add up to enough for the network to count as three-dimensional. They wouldn't if all were about 0.1 Å longer, so calling it three-dimensional says little about how firmly the layers hold.", "The formation energy is relative to rhombohedral Bi, hcp Cd, O₂ molecules and solid Br₂.", "An estimate puts this formula's other structure higher. It rests on a stored DFT result in the DFT code's r²SCAN, shifted by a fit to the scale of the DFT code's r²SCAN+rVV10. Only the shift depends on a structure that a learned potential relaxed. The nearest is in space group I4mm, and is estimated to lie about 45 meV per atom higher.", "The relaxed crystal is itself among the listed phases, one from OQMD.", "No moments survive from a start with parallel spins.", "The band gap is indirect, from a point near k = (0.36, 0, 0.33) to the zone-boundary point k = (0, 0, 0.5). The least direct gap lies at the zone-boundary point k = (0, 0, 0.5). Here k is in the reciprocal axes of the conventional cell."]}, "run_times": {"relaxation_and_ground_state": ["The learned potential PET-MAD, first guess at the structure, which DFT may not use (10 atoms): 12 s on 4 vCPUs (AMD EPYC).", "r²SCAN+rVV10 single point, 3 runs (10 atoms): from 7 s (32 k-points) to 15 s (48 k-points, spin-polarised) on 4 vCPUs, summing to 36 s.", "r²SCAN+rVV10 relaxation, 2 runs (10 atoms): 8 s (180 k-points, 2 steps) and 10 s (48 k-points, 8 steps) on 16 vCPUs (AMD EPYC).", "r²SCAN+rVV10 relaxation, 2 runs (10 atoms, 32 k-points): 17 s (4 steps) and 18 s (7 steps) on 4 vCPUs (Intel Xeon).", "r²SCAN+rVV10 single point with band energies (10 atoms, 48 k-points, bands at 122 k-points): 8 s on 16 vCPUs (AMD EPYC).", "r²SCAN+rVV10 single point with band energies, 2 runs (10 atoms, 48 k-points): 13 s (bands at 32 k-points) and 14 s (bands at 20 k-points) on 4 vCPUs (AMD EPYC).", "r²SCAN+rVV10+SOC single point with band energies, 2 runs (10 atoms, 32 k-points): 7 s (bands at 13 k-points) and 8 s (with a search for the band edges over many further k-points) on 16 vCPUs (AMD EPYC).", "Together these used 18 vCPU-minutes."]}}